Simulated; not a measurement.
{"formula": "Na4MnSbO6", "space_group": "P1", "property": "relaxed structure and formation energy", "method": {"name": "r²SCAN+U (U = 1.7 eV on Mn)", "program": "dft", "known_error": "On oxides and halides with a U in our tests, it missed measured formation enthalpies by 0.03 eV per atom and volumes by 1% on average. Its competing phases and elements may have used any of our builds. Put on one zero, their energies agreed within 0.13 meV per atom in nine of ten, but about one magnetic run in fifty ended in another state."}, "notes": ["A learned potential took the relaxation's first steps, and DFT finished it. No distortion of lower symmetry was looked for, except any that an order of spins or orbitals brings, so the crystal may be unstable against one.", "The values with spin–orbit coupling rest on a further run, with no atom moved and the spins started along c. All the others leave it out.", "The hull is built from a list of measured and predicted phases of these elements, in the same method. Most of those were relaxed by a learned potential and then loosely by DFT, which in a few left the potential's cell as it was.", "The energies of the metals with a U, and of O₂, F₂ and Cl₂, each have a shift that is fitted to measured formation enthalpies.", "A label such as Na1 counts that element's sites, in the structure's order.", "The formation energy is relative to bcc Na, Mn's fitted energy, rhombohedral Sb and O₂'s fitted energy.", "Our list of phases has no other structure of this formula, so none was compared.", "In our tests on oxides, the gap in r²SCAN with a U missed measured ones by 0.5 eV on average, and was about as often too wide as too narrow.", "r²SCAN+U can choose the wrong magnetic order, or give one to a crystal that really has none."], "caution": "Some of these results are doubtful; see the notes after them.", "values": {"formation_energy_eV_per_atom": -1.946, "energy_above_hull_meV_per_atom": 6, "band_gap_eV": 1.38, "gap_is_direct": false, "least_direct_gap_eV": 1.42, "density_g_per_cm3": 4.41, "volume_Å3_per_atom": 11.45, "magnetic_order": "ferromagnetic", "kind_of_order_is_decided_in_this_method": false, "net_moment_μB_per_formula_unit": 4.0, "formation_energy_with_spin_orbit_eV_per_atom": -1.943, "band_gap_with_spin_orbit_eV": 1.37, "dimensions_of_bonding": 3, "is_polar": true, "nearest_neighbours_Å": {"Sb–O": 1.96, "Mn–O": 1.97, "Na–O": 2.23}, "neighbours": {"Na1": "6 O at 2.26 to 2.37 Å [NaO₆ octahedron, angles 80 to 101°]", "Na2 and Na4": "6 O at 2.23 to 2.56 Å [NaO₆ octahedron, uneven bonds, angles 73 to 106°]", "Na3": "6 O at 2.27 to 2.54 Å [NaO₆ octahedron, uneven bonds, angles 74 to 101°]", "Mn": "6 O (4 at 1.97 to 2.01 and 2 at 2.26 to 2.28 Å) [MnO₆ octahedron, uneven bonds, angles 78 to 96°]", "Sb": "6 O at 1.96 to 2.06 Å [SbO₆ octahedron, angles 78 to 98°]", "O1, O2, O3 and O4": "1 Mn at 1.97 to 2.01 Å, 1 Sb at 2.04 to 2.06 Å and 4 Na at 2.26 to 2.56 Å", "O5 and O6": "1 Sb at 1.96 to 1.97 Å, 1 Mn at 2.26 to 2.28 Å and 4 Na at 2.23 to 2.44 Å"}, "shortest_distances_of_other_pairs_Å": {"Na–Na": 3.0, "Na–Sb": 3.03, "Mn–Sb": 3.09, "Na–Mn": 3.11}, "lowest_mixture_of_other_formulas": [{"formula": "Na3SbO4", "space_group": "P2/c", "share_of_atoms": 0.667, "formation_energy_eV_per_atom": -1.903, "structure_is_from": "the Materials Project"}, {"formula": "NaMnO2", "space_group": "Pmmn", "share_of_atoms": 0.333, "formation_energy_eV_per_atom": -2.05, "structure_is_from": "the Materials Project"}], "energy_above_that_mixture_meV_per_atom": 6}, "structure": {"cell": {"a": 5.379, "b": 5.383, "c": 5.673, "alpha": 71.73, "beta": 80.33, "gamma": 61.81}, "sites": [["Na", "1a", 0, 0, 0], ["Na", "1a", 0.0079, 0.4928, 0.4991], ["Na", "1a", 0.3116, 0.8399, 0.5039], ["Na", "1a", 0.6786, 0.1569, 0.4914], ["Mn", "1a", 0.3388, 0.3355, 0.9994], ["Sb", "1a", 0.6709, 0.6727, 0.9985], ["O", "1a", -0.0001, 0.3085, 0.1943], ["O", "1a", 0.3745, 0.5546, 0.2025], ["O", "1a", 0.3755, 0.0673, 0.8034], ["O", "1a", 0.6253, 0.444, 0.7968], ["O", "1a", 0.649, 0.8948, 0.2243], ["O", "1a", 0.9732, 0.729, 0.7734]], "relaxed_in": "r²SCAN+U (U = 1.7 eV on Mn)", "before_relaxation": {"source": "a guess, made by putting other elements into another crystal's structure, and relaxing or resizing it with learned potentials", "space_group": "P1", "cell": {"a": 5.35, "b": 5.359, "c": 5.673, "alpha": 71.78, "beta": 80.43, "gamma": 61.95}, "sites": [["Na", "1a", 0, 0, 0], ["Na", "1a", 0.0081, 0.494, 0.4988], ["Na", "1a", 0.3114, 0.8404, 0.5045], ["Na", "1a", 0.6785, 0.1566, 0.491], ["Mn", "1a", 0.3384, 0.335, 0.9996], ["Sb", "1a", 0.6708, 0.6724, 0.9988], ["O", "1a", 0.0003, 0.3078, 0.1947], ["O", "1a", 0.3735, 0.5542, 0.2027], ["O", "1a", 0.3753, 0.0673, 0.8033], ["O", "1a", 0.6248, 0.4424, 0.7973], ["O", "1a", 0.6485, 0.8966, 0.2242], ["O", "1a", 0.9756, 0.7279, 0.7743]]}}, "notes_on_the_results": {"notes": ["The lowest orders that were compared lie within 1 meV per magnetic atom of each other, so in this method the crystal would order only below about 10 K, if at all, unless other pairs of spins couple more strongly.", "Through its 6 O, Na1 shares edges with 6 Na, 3 Mn and 3 Sb, and corners with 6 Na (Na–O–Na 161 to 168°). Through their 6 O, Na2 to Na4 each share edges with 8 Na, 2 Mn and 2 Sb, and corners with 2 Na (Na–O–Na 161 to 168°), 2 Mn and 2 Sb. Through its 6 O, Mn shares edges with 9 Na and 3 Sb, and corners with 6 Na. Through its 6 O, Sb shares edges with 9 Na and 3 Mn, and corners with 6 Na.", "The relaxed crystal is itself among the listed phases, one built by analogy with a form of Na₄CrSbO₆.", "The magnetic order is undecided, since the lowest states are too close to rank with confidence.", "The gap depends on the order: in r²SCAN+U and on the same k-points, another state, with opposed spins and no net moment, has a gap that is 0.18 eV wider.", "Occupations of the d shells' natural orbitals, out of 1 for each spin, with U = 1.7 eV on Mn: Mn, majority 1.00 × 3, 0.99, 0.48 and minority 0.24, 0.15, 0.08, 0.06, 0.05.", "The electrons with a U may settle in several states, and this is the lowest that a search found in this cell.", "The band gap is indirect, from a point near k = (0.12, 0.12, 0.34) to the zone-boundary point k = (0.5, 0.5, 0.5). Both edges of the gap belong to the majority spin. The least direct gap within one spin lies at the zone-boundary point k = (0.5, 0.5, 0.5). Here k is in the reciprocal axes of the conventional cell."]}, "run_times": {"relaxation_and_ground_state": ["The learned potential PET-OMat, first guess at the structure, which DFT may not use (12 atoms): 10 s on 4 vCPUs (AMD EPYC).", "r²SCAN+U single point, 8 runs (12 atoms, spin-polarised): from 13 s (48 k-points, light settings) to 29 s (80 k-points, light settings) on 4 vCPUs, summing to 3.0 min.", "r²SCAN+U single point, 8 runs (24 atoms, spin-polarised): from 7 s (40 k-points, light settings) to 71 s (168 k-points) on 16 vCPUs, summing to 2.2 min.", "r²SCAN+U search for the lowest filling of the orbitals, 2 runs (12 atoms, 3×3×3 k-mesh, spin-polarised, light settings): 13 to 15 s each on 4 vCPUs.", "r²SCAN+U relaxation, 3 runs (12 atoms, spin-polarised): from 17 s (80 k-points, 8 steps) to 56 s (294 k-points, 2 steps) on 16 vCPUs, summing to 1.9 min.", "r²SCAN+U single point with band energies, 2 runs (12 atoms, 336 k-points, spin-polarised): 25 s (bands at 30 k-points) and 43 s (bands at 260 k-points) on 16 vCPUs (AMD EPYC).", "r²SCAN+U single point with band energies (12 atoms, 48 k-points, bands at 19 k-points, spin-polarised): 21 s on 4 vCPUs (Intel Xeon).", "r²SCAN+U+SOC single point with band energies (12 atoms, 48 k-points, bands at 19 k-points): 26 s on 16 vCPUs (Intel Xeon).", "Together these used 1.8 vCPU-hours."]}}